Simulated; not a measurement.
{"formula": "ScZnAlSn", "space_group": "Pmmm", "property": "Mössbauer parameters", "of": {"nucleus": "119Sn"}, "method": {"name": "r²SCAN", "program": "dft", "known_error": "In our tests its isomer shifts missed 27 measured ones by 0.12 mm/s on average, and its splittings were typically a quarter off, and too large for tin(II)."}, "notes": ["The parameters are for atoms at rest. Velocities are for the γ ray of 23.87 keV. The splitting has the sign of eQVzz, for the excited level's tabulated quadrupole moment Q of −132 mb (Stone, IAEA, INDC(NDS)-0833, 2021).", "The isomer shift is against CaSnO₃ or SnO₂, from the density at the nucleus by a straight line that is fitted to the measured shifts of 27 sites. How well it ranks similar crystals hasn't been tested.", "Spin–orbit coupling is left out, which can move the gradients at and beside Sn. In our tests it moved some heavy elements' by next to nothing, and Bi's in Bi₂Se₃ by over half.", "The remaining notes are on the crystal's structure and ground state.", "r²SCAN puts grey tin, the reference for Sn, about 0.1 eV per atom too far below white tin, the metal (against the real difference in Mehl et al., arXiv:2010.07168). So a metal's formation energy can be about 0.1 eV too high for each Sn atom, as our fit to measured intermetallics also finds, with a wide scatter. That changes its energy above the hull only where elemental Sn is a competing phase."], "structure": {"cell": {"a": 4.18, "b": 4.207, "c": 4.229}, "sites": [["Sc", "1a", 0, 0, 0], ["Zn", "1g", 0, 0.5, 0.5], ["Al", "1f", 0.5, 0.5, 0], ["Sn", "1d", 0.5, 0, 0.5]], "relaxed_in": "r²SCAN", "starting_structure": "a calculated one from the Alexandria database"}, "values": {"sites": {"Sn": {"isomer_shift_mm_per_s": 1.82, "quadrupole_splitting_mm_per_s": -1.29, "Vzz_1e21_V_per_m2": 15.5, "asymmetry": 0.02, "Vzz_axis": "along b"}}}, "ground_state": {"method": "r²SCAN", "program": "dft", "energy_above_hull_meV_per_atom": 58, "magnetic_order": "none"}, "notes_on_the_results": {"notes": ["By Löwdin's projections, Sn's valence shell holds 1.36 s and 3.15 p electrons, of which the p orbital along the axis of Vzz holds 0.94 electrons, and the two across it 1.11 each on average. These counts move charge from anions to cations, so they compare only between sites with like neighbours, and to about 0.03 electron. In our tests an imbalance of under 0.2 electron followed the gradient poorly. In a few test crystals an s electron was worth about +3.6 mm/s of shift, and a p electron −0.4."]}, "run_times": {"this_property": ["r²SCAN single point with electric field gradients, 2 runs (4 atoms): 11 s (5,096 k-points) and 19 s (13,600 k-points) on 16 vCPUs (AMD EPYC).", "r²SCAN single point (4 atoms, 2,662 k-points): 24 s on 4 vCPUs (AMD EPYC).", "Together these used 9.6 vCPU-minutes."]}}